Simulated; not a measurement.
{"formula": "BaCaPd2P2", "space_group": "P-3m1", "property": "plasma frequency and Fermi velocity", "method": {"name": "r²SCAN", "program": "The DFT code and BoltzTraP2 26.3.1", "known_error": "In our tests on 28 metals, its plasma frequencies missed the measured ones by 13% in the median and were mostly too high, most of all in the magnets Fe and FeSn, at 1.7 and 2.6 times the measured."}, "notes": ["BoltzTraP2 interpolated the bands from 449 irreducible k-points. The sums over the Fermi surface are at 300 K, without spin–orbit coupling. The plasma frequency is Drude's, unscreened. All electrons are taken to have one mean free path λ, which isn't calculated. Correlations that make electrons heavier are left out."], "values": {"plasma_frequency_eV": 4.8, "rms_fermi_velocity_1e5_m_per_s": 5.64, "resistivity_times_mean_free_path_1e-16_ohm_m2": 15.5, "lowest_plasma_frequency_eV": 1.33, "highest_plasma_frequency_eV": 5.8, "resistivity_times_mean_free_path_along_best_axis_1e-16_ohm_m2": 11.5, "resistivity_times_mean_free_path_along_worst_axis_1e-16_ohm_m2": 53.3}, "structure": {"cell": {"a": 4.138, "c": 8.922}, "sites": [["Ba", "1a", 0, 0, 0], ["Ca", "1b", 0, 0, 0.5], ["Pd", "2d", "1/3", "2/3", 0.273], ["P", "2d", "1/3", "2/3", 0.7301]], "relaxed_in": "r²SCAN", "starting_structure": "a calculated one from the Alexandria database"}, "ground_state": {"method": "r²SCAN", "program": "dft", "energy_above_hull_meV_per_atom": 29, "magnetic_order": "none"}, "notes_on_the_results": {"notes": ["The plasma frequency is 5.80 eV in the ab plane and 1.33 along c, with a root mean square of 4.80. On their own k-mesh, these sums have 0.61 states per eV and atom at the Fermi level.", "The resistivity times λ is 11.5 × 10⁻¹⁶ Ω m² in the ab plane and 53.3 along c, with a harmonic mean of 15.5."]}, "run_times": {"this_property": ["r²SCAN single point with band energies, 2 runs (6 atoms, 450 k-points): 12 s (bands at 69 k-points) and 18 s (bands at 198 k-points) on 4 vCPUs (AMD EPYC).", "r²SCAN single point with band energies, 3 runs (6 atoms, 450 k-points): from 9 s (bands at 320 k-points) to 13 s (bands at 449 k-points) on 16 vCPUs (AMD EPYC), summing to 33 s.", "BoltzTraP2, band interpolation and Boltzmann transport, 3 runs (6 atoms, 4 bands): from 7 s (69 irreducible k-points) to 9 s (449 irreducible k-points) on 4 vCPUs (AMD EPYC), summing to 24 s.", "Together these used 12 vCPU-minutes."]}}